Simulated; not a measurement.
{"formula": "La2As4O9", "space_group": "P-1", "property": "refractive index and optical absorption", "method": {"name": "r²SCAN by independent particles, moved to HSE06's gap, without excitons, local fields, phonons or spin–orbit coupling", "program": "dft", "known_error": "In our tests on 54 crystals with direct gaps over 1.2 eV, it missed the refractive index measured below the gap by 3% on average, while Abbe numbers were about a quarter too high, and absorption near the edge was often only half the measured."}, "notes": ["r²SCAN misplaces the f levels of La, so the transitions from or to them are unreliable.", "Coordinates of k are in the reciprocal axes of the conventional cell.", "The remaining notes are on the crystal's structure and ground state.", "The gap in r²SCAN is typically 20 to 30% too narrow, by our tests."], "caution": "The crystal's structure or ground state is in some doubt; see the notes after the results.", "structure": {"cell": {"a": 7.022, "b": 7.819, "c": 9.796, "alpha": 96.16, "beta": 104.29, "gamma": 104.54}, "sites": [["La", "2i", 0.2165, 0.0326, 0.4014], ["La", "2i", 0.2465, 0.557, 0.3801], ["As", "2i", 0.1723, 0.2794, 0.0606], ["As", "2i", 0.2548, 0.4228, 0.7125], ["As", "2i", 0.3083, 0.8464, 0.7041], ["As", "2i", 0.3177, 0.7373, 0.0811], ["O", "2i", 0.0104, 0.279, 0.6725], ["O", "2i", 0.1028, 0.8073, -0.0117], ["O", "2i", 0.1273, 0.9484, 0.6279], ["O", "2i", 0.1456, 0.6038, 0.6434], ["O", "2i", 0.1816, 0.5162, 0.1109], ["O", "2i", 0.2227, 0.253, 0.2385], ["O", "2i", 0.3424, 0.369, 0.5624], ["O", "2i", 0.3569, 0.8329, 0.2565], ["O", "2i", 0.4087, 0.8344, 0.5539]], "relaxed_in": "r²SCAN", "starting_structure": "a guess, made by putting other elements into another crystal's structure, and relaxing or resizing it with learned potentials"}, "values": {"refractive_index_at_long_wavelengths": 1.92, "electronic_permittivity": 3.7, "refractive_index_at_589_nm": 1.97, "refractive_index_at_589_nm_by_polarisation": {"at 20° from c": 1.93, "nearly perpendicular to the bc plane": 1.97, "at 16° from b": 2.0}, "birefringence_at_long_wavelengths": 0.06, "birefringence_at_589_nm": 0.065, "abbe_number": 30, "onset_of_direct_absorption_at_1_per_μm_eV": 4.76, "onset_above_band_gap_eV": 0.1, "onset_of_direct_absorption_at_10_per_μm_eV": 5.21, "direct_absorption_at_589_nm_per_μm": 0, "efficiency_of_an_ideal_solar_cell_0.5_μm_thick_by_direct_absorption_percent": 0.0}, "ground_state": {"method": "r²SCAN", "program": "dft", "energy_above_hull_meV_per_atom": 4, "magnetic_order": "none"}, "notes_on_the_results": {"notes": ["Every transition is moved up by 0.81 eV, which makes the least direct gap 4.74 eV, as in HSE06. The band gap in HSE06 is 4.66 eV, and without phonons nothing is absorbed between the two.", "The transition across r²SCAN's least direct gap, at a point near k = (0.11, −0.05, 0.12), is weak: its Kane energy 2|p|²/m is 0.18 eV, as a mean over polarisations. The first transition at that point whose mean Kane energy is 1 eV or more lies 1.08 eV higher.", "Some polarisation reaches 1 per μm at 4.74 eV, and at 4.94 eV all of them do, a spread of 0.21 eV. The first polarisation lies at 37° from c and the last at 41° from c, 68° apart.", "Up to 12 eV, the mean ε₂, smoothed by 0.1 eV, has peaks of 4.0 at 7.5 eV and 4.4 at 10.2 eV.", "The onsets share the error of HSE06's gap. In our tests on crystals other than halides to which it gave 4 to 6 eV, HSE06 missed 14 measured band gaps by 0.4 eV on average, nearly always too narrow, and 28 edges of absorption by as much, either way.", "The remaining notes are on the crystal's structure and ground state.", "Learned potentials relaxed some other structures of this formula and put them higher, and DFT didn't calculate them, so one may still be lower."]}, "run_times": {"this_property": ["HSE06 single point with band energies (30 atoms, 12 k-points, bands at 8 k-points): 47 s on 16 vCPUs (AMD EPYC).", "r²SCAN single point with independent-particle optics (30 atoms, 40 k-points, 285 bands, k·p interpolation between the k-points): 62 s on 16 vCPUs (AMD EPYC).", "r²SCAN single point with independent-particle optics (30 atoms, 40 k-points, 1 k-point for the optics, 104 empty bands): 36 s on 16 vCPUs (AMD EPYC).", "Together these used 39 vCPU-minutes."]}}